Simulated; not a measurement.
{"formula": "GdCrO4", "space_group": "I4_122", "property": "effective masses", "method": {"name": "r²SCAN+U without spin–orbit coupling or phonons, as the bare bands' conductivity masses, averaged over each edge's carriers at 300 K", "program": "The DFT code and BoltzTraP2 26.3.1"}, "notes": ["A carrier's mass is the harmonic mean over directions.", "The distance to the next band is the least at one k-point, among the states within 0.1 eV of the edge.", "A density-of-states mass is that of one band with both spins which would hold as many carriers.", "Spin–orbit coupling on its heavy atoms can change the masses markedly.", "The moments are held in their order, which a real crystal may have lost at 300 K. Another order, even of nearly the same energy, can halve or double a heavy mass.", "These masses can depend strongly on the U, and with the same U two codes differed by a quarter in one of our tests. Real carriers in such a crystal may hop as small polarons, which are left out.", "Coordinates of k are in the reciprocal axes of the conventional cell.", "The remaining notes are on the crystal's structure and ground state.", "In our tests on oxides, the gap in r²SCAN with a U missed measured ones by 0.5 eV on average, and was about as often too wide as too narrow.", "r²SCAN+U can choose the wrong magnetic order, or give one to a crystal that really has none.", "With a U, an order of the d orbitals can distort a crystal far more than it really does."], "caution": "Some of these results are doubtful; see the notes after them.", "structure": {"cell": {"a": 7.195, "c": 6.306}, "sites": [["Gd", "4a", 0, 0, 0], ["Cr", "4b", 0, 0, 0.5], ["O", "16g", 0.0051, 0.6812, 0.9217]], "relaxed_in": "r²SCAN+U (U = 1 eV on Cr)", "starting_structure": "a measured one from the Crystallography Open Database"}, "values": {"electron_mass_mₑ": 3.8, "electron_masses_by_direction_mₑ": {"in the ab plane": 5.8, "along c": 2.3}, "electron_density_of_states_mass_mₑ": 5.9, "effective_density_of_conduction_states_at_300_K_per_cm3": 3.6e+20, "conduction_bottom_at": "near k = (0.25, 0.25, 0)", "distance_to_the_next_conduction_band_of_its_spin_eV": 0.2, "distance_to_the_conduction_bottom_of_the_other_spin_eV": 0.67, "hole_mass_mₑ": 5.5, "hole_masses_by_direction_mₑ": {"in the ab plane": 12, "along c": 2.7}, "hole_density_of_states_mass_mₑ": 8.5, "effective_density_of_valence_states_at_300_K_per_cm3": 6.3e+20, "valence_top_at": "near k = (0.48, 0.48, 0.44)", "distance_to_the_next_valence_band_of_its_spin_eV": 0.0, "distance_to_the_valence_top_of_the_other_spin_eV": 2.14}, "ground_state": {"method": "r²SCAN+U", "program": "dft", "energy_above_hull_meV_per_atom": 0, "magnetic_order": "ferromagnetic"}, "notes_on_the_results": {"notes": ["HSE06 puts the conduction bottom at Γ, so the electrons' masses may differ from these.", "The gap of these bands, 0.39 eV, is well under HSE06's, 2.00, but HSE06 can overstate the gaps of such compounds, so either may be the nearer.", "The real crystal may be a metal, without these band edges.", "The remaining notes are on the crystal's structure and ground state.", "The crystal's structure is within 0.1 Å of space group I4_1/amd.", "The crystal's relaxation began in space group I4_1/amd with 12 atoms in the primitive cell, and didn't keep that symmetry.", "Learned potentials relaxed some other structures of this formula and put them higher, and DFT didn't calculate them, so one may still be lower."], "on_the_method": {"known_error": "We have no test on magnets or on bands as narrow as its electrons' and holes', whose masses depend strongly on the functional and the U, and whose real carriers often hop as small polarons."}}, "run_times": {"this_property": ["r²SCAN+U single point with band energies, 5 runs (12 atoms, 256 k-points, spin-polarised): from 17 s (bands at 40 k-points) to 37 s (bands at 320 k-points) on 16 vCPUs (AMD EPYC), summing to 2.4 min.", "r²SCAN+U single point with band energies (12 atoms, 256 k-points, bands at 2 k-points, spin-polarised): 28 s on 4 vCPUs (AMD EPYC).", "BoltzTraP2, band interpolation and Boltzmann transport (12 atoms, 4 bands, 322 irreducible k-points): 6 s on 4 vCPUs (AMD EPYC).", "Together these used 40 vCPU-minutes."]}}